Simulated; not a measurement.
{"material": "amorphous Hf₀.₇Tm₀.₃O₁.₈₅ on InGaAs₂", "family": "amorphous insulators on silicon, germanium and other cubic channels", "design": {"channel": "InGaAs2", "host": "Hf", "guest": "Tm", "share": 0.3, "nitrogen": 0}, "what": "one periodic stack of amorphous Hf₀.₇Tm₀.₃O₁.₈₅ and InGaAs₂(001), with two interfaces", "formula": "Ga24Hf33In24Tm14As40O99", "method": "A stack is periodic, with two abrupt interfaces on InGaAs₂(001), and has no native oxide, interlayer, hydrogen or fixed charge. Both of the channel's faces end in Ga and In. The insulator has just enough extra anions to take the electrons of the faces' cut bonds. The channel is an unstrained, ordered cell of eight atoms, and not a random alloy. The insulator was melted and quenched between the faces by the learned potential PET-MAD, with every mass set to 25 u, under restraints that keep the channel whole, its back bonds free of anions, the anions apart and the film unpolarised. Then r²SCAN relaxed it for up to about eight steps at one k-point, with the channel's inner planes held, and lined up the two sides by the potentials at their atoms. The insulator's edges are medians over 6 cells of the glass alone, which PET-MAD quenched and r²SCAN relaxed. They are from PBE0 with 1/ε∞ of exact exchange, in one snapshot of PET-MAD's zero-point and 300 K vibrations. The channel's edges are HSE06's at r²SCAN's lattice, with the valence edge raised as spin–orbit coupling raises r²SCAN's. The code is our DFT code, but for the channel's lattice and spin–orbit shift and the glass's ε∞, which are VASP's.", "check_against_measurements": {"summary": "This method failed its check, against internal photoemission from one group on 12 channels and photoemission from seven groups on silicon. Between channels, a change in the insulator's conduction edge over the channel's valence edge was 0.68 eV off (root mean square), where 0.5 was allowed and predicting no change gives 0.70. A change of insulator was 0.69 eV off for electrons, against 0.64, and 0.87 for holes, against 0.92. Without silica, both were about twice as far off as predicting no change. Against internal photoemission, the conduction edges of insulators other than silica lay 0.5 eV too low on silicon, on average, and 0.5 eV too high on germanium. Barriers for holes were 0.7 eV too high on average, and Al₂O₃'s and HfO₂'s on silicon 0.9 to 2.3 eV too high. Nine of the alloy channels weren't compared, SiGe among them. The channel's gap, which the barrier for electrons subtracts, is unchecked, as are the density, the permittivity and the bonds.", "properties": {}}, "known_limit": "Where our DFT code holds a lanthanide's 4f shell in the core, it uses pslibrary's PAW files with an added f projector. That projector was set by agreement with VASP, so a repeat in VASP isn't wholly independent.", "caveats": ["The potential feels no long-range field, and it sets where the ions near the interface end up, and so the interface's dipole. Melting eight pairs again in r²SCAN moved their mean barriers by up to 0.7 eV, and the standard errors leave that out.", "A stack has a gap if r²SCAN gives it over 0.3 eV at its one k-point. The others are averaged in, and the mean is unsound if they are the majority.", "The learned potential treated Tm as Lu. DFT has Tm with its 4f shell in the core, so the edges leave out any 4f levels.", "By our own rule, a cell is partly crystallised if its cations' strongest Bragg peak is over half a perfect crystal's. Glassy ones have 0.15 to 0.4 of it, and some lie between.", "The hybrid's gaps of these glasses can miss those of real films by about 2 eV either way. Silica's is 9.9 eV against a measured 8.9 (Afanas'ev and Stesmans, 2000)."], "against_photoemission": "This very pair wasn't compared. In the check's HfO₂ on InGaAs₂, the insulator's conduction edge over the channel's valence edge is within 0.1 eV of one group's measured value, and the barrier for holes is 0.55 eV above what follows from that group's gap of the insulator. This design may miss by another amount.", "this_stack": {"electron_barrier_ev": 3.016, "hole_barrier_ev": 2.557, "r2scan_gap_at_one_k_point_ev": 1.468}, "mean_of_all_stacks": {"electron_barrier_ev": 3.047, "hole_barrier_ev": 2.526, "percent_with_a_gap": 100.0}, "partly_crystallised": false, "strongest_bragg_peak_of_the_cations": 0.188, "mean_atom_of_the_channel_faces": {"bonds_to_insulator_anions": 2.25, "bonds_to_insulator_cations": 0.062, "bonds_along_the_face": 0.0, "share_with_under_four_bonds": 0.062}, "largest_force_left_ev_angstrom": 0.108, "quench_ps": 14.1, "structure_from_learned_potential": {"lattice_angstrom": [[11.782, 0.0, 0.0], [0.0, 11.782, 0.0], [0.0, 0.0, 31.108]], "sites_fractional": [["Ga", 0.9642, 0.9749, 0.4695], ["In", 0.2988, 0.2983, 0.4726], ["Ga", 0.9825, 0.4667, 0.4772], ["In", 0.2829, 0.7815, 0.4797], ["Ga", 0.5245, 0.9906, 0.4726], ["In", 0.7139, 0.2135, 0.4813], ["Ga", 0.5067, 0.5053, 0.4596], ["In", 0.7438, 0.7262, 0.4793], ["As", 0.1286, 0.3806, 0.4258], ["As", 0.3981, 0.1277, 0.4313], ["As", 0.1155, 0.8716, 0.4284], ["As", 0.3858, 0.6422, 0.4232], ["As", 0.618, 0.3594, 0.4237], ["As", 0.875, 0.1294, 0.4279], ["As", 0.6253, 0.8601, 0.4254], ["As", 0.8912, 0.6185, 0.4306], ["Ga", 0.0047, 0.2532, 0.3802], ["In", 0.2498, 0.0034, 0.3815], ["Ga", 0.0029, 0.7475, 0.38], ["In", 0.2537, 0.5071, 0.3777], ["Ga", 0.4995, 0.2453, 0.377], ["In", 0.7503, 0.9994, 0.3789], ["Ga", 0.5036, 0.7538, 0.376], ["In", 0.7531, 0.4996, 0.3803], ["As", 0.1151, 0.125, 0.3314], ["As", 0.385, 0.375, 0.3314], ["As", 0.1151, 0.625, 0.3314], ["As", 0.385, 0.875, 0.3314], ["As", 0.6151, 0.125, 0.3314], ["As", 0.885, 0.375, 0.3314], ["As", 0.6151, 0.625, 0.3314], ["As", 0.885, 0.875, 0.3314], ["Ga", 0.0, 0.0, 0.284], ["In", 0.25, 0.25, 0.284], ["Ga", 0.0, 0.5, 0.284], ["In", 0.25, 0.75, 0.284], ["Ga", 0.5, 0.0, 0.284], ["In", 0.75, 0.25, 0.284], ["Ga", 0.5, 0.5, 0.284], ["In", 0.75, 0.75, 0.284], ["As", 0.1151, 0.375, 0.2367], ["As", 0.385, 0.125, 0.2367], ["As", 0.1151, 0.875, 0.2367], ["As", 0.385, 0.625, 0.2367], ["As", 0.6151, 0.375, 0.2367], ["As", 0.885, 0.125, 0.2367], ["As", 0.6151, 0.875, 0.2367], ["As", 0.885, 0.625, 0.2367], ["Ga", 0.0, 0.25, 0.1894], ["In", 0.25, 0.0, 0.1894], ["Ga", 0.0, 0.75, 0.1894], ["In", 0.25, 0.5, 0.1894], ["Ga", 0.5, 0.25, 0.1894], ["In", 0.75, 0.0, 0.1894], ["Ga", 0.5, 0.75, 0.1894], ["In", 0.75, 0.5, 0.1894], ["As", 0.1151, 0.125, 0.142], ["As", 0.385, 0.375, 0.142], ["As", 0.1151, 0.625, 0.142], ["As", 0.385, 0.875, 0.142], ["As", 0.6151, 0.125, 0.142], ["As", 0.885, 0.375, 0.142], ["As", 0.6151, 0.625, 0.142], ["As", 0.885, 0.875, 0.142], ["Ga", 0.9996, 0.9984, 0.0927], ["In", 0.244, 0.2581, 0.0957], ["Ga", 0.0003, 0.494, 0.0935], ["In", 0.2523, 0.7454, 0.0947], ["Ga", 0.501, 0.0005, 0.097], ["In", 0.757, 0.246, 0.0956], ["Ga", 0.4942, 0.5071, 0.0955], ["In", 0.7487, 0.7525, 0.0939], ["As", 0.1177, 0.3752, 0.0429], ["As", 0.3837, 0.1275, 0.0527], ["As", 0.1299, 0.8782, 0.0481], ["As", 0.3759, 0.6215, 0.0397], ["As", 0.6237, 0.3885, 0.0559], ["As", 0.8744, 0.1166, 0.045], ["As", 0.6177, 0.8897, 0.0451], ["As", 0.8843, 0.6245, 0.0472], ["Ga", 0.0183, 0.2172, 0.0012], ["In", 0.2598, 0.0185, 0.9968], ["Ga", 0.0231, 0.7369, 0.0058], ["In", 0.2173, 0.521, 0.9865], ["Ga", 0.5159, 0.2497, 0.0163], ["In", 0.707, 0.0369, 0.9883], ["Ga", 0.4545, 0.7997, 0.0122], ["In", 0.7449, 0.5057, 0.0003], ["O", 0.2692, 0.9951, 0.5883], ["O", 0.9055, 0.916, 0.8836], ["O", 0.6167, 0.9553, 0.9305], ["O", 0.0876, 0.0733, 0.9869], ["O", 0.7019, 0.1239, 0.8648], ["Tm", 0.7075, 0.577, 0.8858], ["O", 0.508, 0.4749, 0.767], ["O", 0.8817, 0.8939, 0.679], ["O", 0.5075, 0.7923, 0.8008], ["O", 0.2917, 0.6361, 0.5231], ["O", 0.3664, 0.3692, 0.5896], ["Hf", 0.142, 0.6638, 0.557], ["O", 0.5984, 0.9704, 0.7439], ["Hf", 0.8438, 0.2559, 0.7352], ["O", 0.4784, 0.0296, 0.8381], ["O", 0.5946, 0.5975, 0.8304], ["Hf", 0.5153, 0.5486, 0.7048], ["O", 0.4641, 0.3826, 0.6899], ["O", 0.8721, 0.5615, 0.9173], ["Hf", 0.2057, 0.7586, 0.8711], ["O", 0.1983, 0.9589, 0.813], ["O", 0.0146, 0.2248, 0.7435], ["O", 0.5883, 0.9186, 0.5843], ["Hf", 0.9039, 0.3918, 0.9182], ["Hf", 0.7403, 0.9628, 0.8859], ["O", 0.0679, 0.5214, 0.5268], ["Tm", 0.4838, 0.8474, 0.722], ["O", 0.9614, 0.3137, 0.4919], ["O", 0.8338, 0.0397, 0.9422], ["O", 0.8368, 0.3648, 0.787], ["O", 0.6455, 0.3072, 0.6374], ["O", 0.9142, 0.2638, 0.8714], ["O", 0.1746, 0.6691, 0.6882], ["Tm", 0.4438, 0.9824, 0.9144], ["O", 0.3403, 0.1178, 0.9409], ["Hf", 0.055, 0.5514, 0.6872], ["O", 0.0345, 0.0496, 0.5156], ["Hf", 0.9314, 0.7726, 0.625], ["O", 0.9631, 0.1237, 0.6598], ["O", 0.3646, 0.483, 0.8317], ["O", 0.6326, 0.3546, 0.8187], ["Hf", 0.9452, 0.4822, 0.5726], ["Hf", 0.1305, 0.0849, 0.7666], ["O", 0.6607, 0.3049, 0.538], ["O", 0.2026, 0.271, 0.6439], ["O", 0.502, 0.2997, 0.8885], ["O", 0.212, 0.2478, 0.5282], ["O", 0.1515, 0.8151, 0.5281], ["Hf", 0.5655, 0.2381, 0.6971], ["Hf", 0.9552, 0.8711, 0.7406], ["O", 0.2677, 0.421, 0.9348], ["Tm", 0.044, 0.98, 0.8473], ["O", 0.253, 0.2892, 0.8701], ["O", 0.5914, 0.7697, 0.6751], ["Hf", 0.421, 0.9424, 0.5678], ["Tm", 0.2199, 0.8014, 0.738], ["O", 0.8019, 0.7897, 0.7498], ["O", 0.9377, 0.8216, 0.9667], ["O", 0.8102, 0.5838, 0.8149], ["Hf", 0.6151, 0.0623, 0.7932], ["O", 0.7518, 0.7548, 0.8797], ["O", 0.5252, 0.202, 0.7616], ["O", 0.8935, 0.3343, 0.6761], ["O", 0.2324, 0.2234, 0.763], ["O", 0.127, 0.7823, 0.6118], ["Hf", 0.7715, 0.2597, 0.8367], ["O", 0.0175, 0.2814, 0.9477], ["O", 0.6302, 0.5091, 0.9456], ["Tm", 0.3106, 0.4193, 0.6531], ["O", 0.3473, 0.9285, 0.7551], ["Tm", 0.5926, 0.7349, 0.6021], ["Hf", 0.7482, 0.9358, 0.5508], ["Hf", 0.4388, 0.6228, 0.8013], ["Hf", 0.291, 0.7202, 0.6403], ["Hf", 0.3621, 0.2805, 0.9233], ["O", 0.7011, 0.3748, 0.7215], ["O", 0.0788, 0.1547, 0.8239], ["O", 0.908, 0.9157, 0.5898], ["Hf", 0.2193, 0.47, 0.8694], ["O", 0.0938, 0.1418, 0.59], ["O", 0.7408, 0.1482, 0.695], ["O", 0.4063, 0.7802, 0.5953], ["O", 0.0503, 0.6922, 0.8519], ["O", 0.7936, 0.3565, 0.9675], ["O", 0.0608, 0.4202, 0.887], ["Hf", 0.9915, 0.9761, 0.9439], ["O", 0.7006, 0.9305, 0.8245], ["O", 0.3427, 0.8665, 0.8803], ["O", 0.9965, 0.4857, 0.7412], ["O", 0.1889, 0.4372, 0.7062], ["O", 0.3859, 0.8954, 0.9745], ["O", 0.4125, 0.905, 0.5047], ["O", 0.967, 0.9896, 0.7842], ["Hf", 0.1277, 0.3574, 0.7567], ["Hf", 0.0841, 0.2376, 0.8795], ["Hf", 0.6958, 0.4802, 0.7816], ["O", 0.8454, 0.9033, 0.4978], ["O", 0.0733, 0.0827, 0.9027], ["O", 0.5033, 0.1444, 0.6528], ["Hf", 0.0355, 0.2648, 0.636], ["O", 0.4192, 0.6646, 0.7389], ["O", 0.6289, 0.5652, 0.4907], ["Tm", 0.1006, 0.9517, 0.5718], ["O", 0.3332, 0.832, 0.6823], ["O", 0.5446, 0.5578, 0.5725], ["O", 0.9705, 0.6523, 0.5819], ["O", 0.8416, 0.493, 0.5194], ["Hf", 0.3833, 0.5149, 0.5573], ["O", 0.0982, 0.6392, 0.9709], ["O", 0.4439, 0.1147, 0.5637], ["O", 0.2527, 0.6195, 0.8963], ["O", 0.2464, 0.5733, 0.599], ["O", 0.0366, 0.4598, 0.6324], ["O", 0.6452, 0.0515, 0.5098], ["O", 0.7668, 0.7464, 0.6269], ["O", 0.2897, 0.7324, 0.8114], ["O", 0.4659, 0.3388, 0.9706], ["O", 0.1118, 0.9469, 0.7243], ["Tm", 0.2849, 0.1861, 0.5886], ["Tm", 0.6957, 0.7551, 0.8071], ["Tm", 0.4604, 0.3307, 0.8091], ["O", 0.4094, 0.4292, 0.5005], ["Hf", 0.7429, 0.7117, 0.6939], ["O", 0.6204, 0.1886, 0.9758], ["Hf", 0.0472, 0.2139, 0.5311], ["O", 0.0441, 0.7379, 0.7605], ["O", 0.6588, 0.6238, 0.7441], ["O", 0.7626, 0.1582, 0.782], ["O", 0.7832, 0.4835, 0.5976], ["O", 0.9175, 0.6593, 0.6786], ["Hf", 0.6268, 0.3379, 0.9362], ["Hf", 0.8246, 0.0456, 0.6538], ["O", 0.9639, 0.3087, 0.5787], ["Tm", 0.9353, 0.7332, 0.9038], ["Tm", 0.9921, 0.59, 0.7988], ["Hf", 0.6822, 0.4727, 0.5418], ["O", 0.402, 0.5883, 0.6578], ["O", 0.7026, 0.7704, 0.5426], ["O", 0.7494, 0.0748, 0.5969], ["O", 0.1346, 0.4602, 0.8084], ["Hf", 0.7522, 0.4168, 0.6564], ["O", 0.665, 0.5605, 0.6682], ["O", 0.7412, 0.3827, 0.8875], ["Hf", 0.3758, 0.9057, 0.8162], ["Tm", 0.5945, 0.1762, 0.5914], ["O", 0.1017, 0.8611, 0.9066]]}, "structure_after_r2scan": {"lattice_angstrom": [[11.782, 0.0, 0.0], [0.0, 11.782, 0.0], [0.0, 0.0, 31.108]], "sites_fractional": [["Ga", 0.9633, 0.9736, 0.469], ["In", 0.2977, 0.2992, 0.4723], ["Ga", 0.9792, 0.4647, 0.4778], ["In", 0.2814, 0.7799, 0.4801], ["Ga", 0.5238, 0.9919, 0.4727], ["In", 0.7154, 0.2132, 0.4809], ["Ga", 0.5076, 0.504, 0.4592], ["In", 0.7402, 0.7238, 0.479], ["As", 0.1268, 0.3802, 0.4258], ["As", 0.3972, 0.1284, 0.4311], ["As", 0.1142, 0.8684, 0.4283], ["As", 0.3865, 0.6421, 0.4236], ["As", 0.6183, 0.3572, 0.4233], ["As", 0.8756, 0.1297, 0.4274], ["As", 0.6232, 0.8592, 0.4255], ["As", 0.8917, 0.6195, 0.4309], ["Ga", 0.0048, 0.2527, 0.3802], ["In", 0.2484, 0.0019, 0.382], ["Ga", 0.0014, 0.7467, 0.3797], ["In", 0.2537, 0.5071, 0.3782], ["Ga", 0.4985, 0.2449, 0.3768], ["In", 0.7494, 0.9984, 0.3795], ["Ga", 0.5029, 0.7532, 0.376], ["In", 0.7536, 0.5002, 0.3808], ["As", 0.1151, 0.125, 0.3314], ["As", 0.385, 0.375, 0.3314], ["As", 0.1151, 0.625, 0.3314], ["As", 0.385, 0.875, 0.3314], ["As", 0.6151, 0.125, 0.3314], ["As", 0.885, 0.375, 0.3314], ["As", 0.6151, 0.625, 0.3314], ["As", 0.885, 0.875, 0.3314], ["Ga", 0.0, 0.0, 0.284], ["In", 0.25, 0.25, 0.284], ["Ga", 0.0, 0.5, 0.284], ["In", 0.25, 0.75, 0.284], ["Ga", 0.5, 0.0, 0.284], ["In", 0.75, 0.25, 0.284], ["Ga", 0.5, 0.5, 0.284], ["In", 0.75, 0.75, 0.284], ["As", 0.1151, 0.375, 0.2367], ["As", 0.385, 0.125, 0.2367], ["As", 0.1151, 0.875, 0.2367], ["As", 0.385, 0.625, 0.2367], ["As", 0.6151, 0.375, 0.2367], ["As", 0.885, 0.125, 0.2367], ["As", 0.6151, 0.875, 0.2367], ["As", 0.885, 0.625, 0.2367], ["Ga", 0.0, 0.25, 0.1894], ["In", 0.25, 0.0, 0.1894], ["Ga", 0.0, 0.75, 0.1894], ["In", 0.25, 0.5, 0.1894], ["Ga", 0.5, 0.25, 0.1894], ["In", 0.75, 0.0, 0.1894], ["Ga", 0.5, 0.75, 0.1894], ["In", 0.75, 0.5, 0.1894], ["As", 0.1151, 0.125, 0.142], ["As", 0.385, 0.375, 0.142], ["As", 0.1151, 0.625, 0.142], ["As", 0.385, 0.875, 0.142], ["As", 0.6151, 0.125, 0.142], ["As", 0.885, 0.375, 0.142], ["As", 0.6151, 0.625, 0.142], ["As", 0.885, 0.875, 0.142], ["Ga", 0.9984, 0.9994, 0.0926], ["In", 0.2435, 0.259, 0.0949], ["Ga", 0.0002, 0.4941, 0.0932], ["In", 0.2521, 0.7459, 0.0943], ["Ga", 0.5005, 0.0003, 0.0965], ["In", 0.7568, 0.2463, 0.0956], ["Ga", 0.4934, 0.5072, 0.0955], ["In", 0.7481, 0.753, 0.0938], ["As", 0.1154, 0.3762, 0.0418], ["As", 0.3828, 0.1263, 0.052], ["As", 0.1284, 0.8793, 0.0479], ["As", 0.3752, 0.6206, 0.0392], ["As", 0.6216, 0.3873, 0.0559], ["As", 0.8726, 0.1156, 0.0445], ["As", 0.618, 0.8899, 0.0446], ["As", 0.8832, 0.624, 0.0471], ["Ga", 0.0152, 0.2182, 0.0004], ["In", 0.2579, 0.0179, 0.9962], ["Ga", 0.0217, 0.7377, 0.006], ["In", 0.2149, 0.5236, 0.9857], ["Ga", 0.5155, 0.2486, 0.0157], ["In", 0.7065, 0.0361, 0.987], ["Ga", 0.4534, 0.7999, 0.0125], ["In", 0.7426, 0.5039, 0.0006], ["O", 0.2682, 0.9939, 0.5874], ["O", 0.9064, 0.9129, 0.8833], ["O", 0.6172, 0.9522, 0.9299], ["O", 0.0845, 0.0743, 0.9867], ["O", 0.7033, 0.1212, 0.8642], ["Tm", 0.7037, 0.5788, 0.8865], ["O", 0.5057, 0.4735, 0.7673], ["O", 0.8842, 0.8943, 0.6788], ["O", 0.5062, 0.7918, 0.7998], ["O", 0.2893, 0.6342, 0.5222], ["O", 0.3643, 0.3683, 0.5885], ["Hf", 0.1407, 0.6628, 0.5575], ["O", 0.6005, 0.9713, 0.7429], ["Hf", 0.8412, 0.258, 0.7353], ["O", 0.4775, 0.0307, 0.8371], ["O", 0.5921, 0.5967, 0.8303], ["Hf", 0.5133, 0.5461, 0.7051], ["O", 0.4631, 0.3814, 0.6892], ["O", 0.869, 0.562, 0.9168], ["Hf", 0.2071, 0.7571, 0.8721], ["O", 0.1983, 0.9574, 0.812], ["O", 0.0122, 0.2243, 0.7429], ["O", 0.5871, 0.9173, 0.5831], ["Hf", 0.9019, 0.3925, 0.9175], ["Hf", 0.7409, 0.9583, 0.8853], ["O", 0.0659, 0.5207, 0.5269], ["Tm", 0.4847, 0.8445, 0.7233], ["O", 0.96, 0.3102, 0.491], ["O", 0.8335, 0.0391, 0.9411], ["O", 0.8349, 0.3658, 0.7873], ["O", 0.645, 0.3053, 0.6367], ["O", 0.9134, 0.2664, 0.8701], ["O", 0.1711, 0.6686, 0.688], ["Tm", 0.4437, 0.9825, 0.9149], ["O", 0.3376, 0.1181, 0.9406], ["Hf", 0.0527, 0.5496, 0.6874], ["O", 0.0338, 0.0483, 0.5147], ["Hf", 0.9306, 0.7723, 0.6252], ["O", 0.9596, 0.1232, 0.6586], ["O", 0.3616, 0.4826, 0.8312], ["O", 0.6297, 0.3518, 0.8182], ["Hf", 0.9437, 0.4826, 0.5732], ["Hf", 0.1285, 0.0853, 0.7659], ["O", 0.6598, 0.3052, 0.5371], ["O", 0.2008, 0.2706, 0.6431], ["O", 0.4988, 0.2996, 0.8882], ["O", 0.2101, 0.2458, 0.527], ["O", 0.1492, 0.813, 0.5273], ["Hf", 0.5635, 0.2354, 0.6964], ["Hf", 0.9544, 0.8706, 0.7408], ["O", 0.2644, 0.42, 0.9349], ["Tm", 0.0453, 0.9788, 0.8471], ["O", 0.2511, 0.2906, 0.8701], ["O", 0.5923, 0.7722, 0.6746], ["Hf", 0.4197, 0.9414, 0.5672], ["Tm", 0.2188, 0.7988, 0.7394], ["O", 0.8006, 0.7887, 0.7491], ["O", 0.9362, 0.8222, 0.967], ["O", 0.8068, 0.5848, 0.8149], ["Hf", 0.6157, 0.0616, 0.7926], ["O", 0.7503, 0.756, 0.8795], ["O", 0.5241, 0.2016, 0.7608], ["O", 0.8911, 0.3344, 0.6751], ["O", 0.2305, 0.2228, 0.7615], ["O", 0.1261, 0.7826, 0.6113], ["Hf", 0.7687, 0.2592, 0.8369], ["O", 0.0165, 0.2825, 0.9467], ["O", 0.628, 0.5096, 0.9458], ["Tm", 0.3088, 0.4194, 0.6524], ["O", 0.348, 0.9281, 0.755], ["Tm", 0.5907, 0.7338, 0.6023], ["Hf", 0.7485, 0.9335, 0.5505], ["Hf", 0.4363, 0.6214, 0.8015], ["Hf", 0.2897, 0.7199, 0.6409], ["Hf", 0.3599, 0.2806, 0.9237], ["O", 0.6998, 0.3761, 0.7214], ["O", 0.08, 0.1544, 0.8236], ["O", 0.9079, 0.9132, 0.5888], ["Hf", 0.2176, 0.47, 0.8698], ["O", 0.0932, 0.1406, 0.5893], ["O", 0.7389, 0.1495, 0.6946], ["O", 0.4039, 0.7798, 0.5951], ["O", 0.0527, 0.6894, 0.8526], ["O", 0.7919, 0.3562, 0.967], ["O", 0.058, 0.4229, 0.8863], ["Hf", 0.9909, 0.9761, 0.9441], ["O", 0.6995, 0.9292, 0.8237], ["O", 0.3435, 0.8661, 0.8803], ["O", 0.9939, 0.4834, 0.7411], ["O", 0.1864, 0.436, 0.7058], ["O", 0.3865, 0.8953, 0.9745], ["O", 0.4118, 0.9046, 0.5041], ["O", 0.9662, 0.9898, 0.784], ["Hf", 0.1253, 0.3568, 0.7566], ["Hf", 0.0816, 0.2378, 0.8795], ["Hf", 0.693, 0.4791, 0.7821], ["O", 0.8439, 0.9029, 0.4971], ["O", 0.0692, 0.0834, 0.9022], ["O", 0.5003, 0.1444, 0.6516], ["Hf", 0.0339, 0.2644, 0.6355], ["O", 0.4169, 0.6623, 0.7391], ["O", 0.6309, 0.5645, 0.4895], ["Tm", 0.0987, 0.9507, 0.5717], ["O", 0.3334, 0.8287, 0.6832], ["O", 0.5431, 0.5578, 0.5709], ["O", 0.9692, 0.6517, 0.5822], ["O", 0.8417, 0.491, 0.5188], ["Hf", 0.3822, 0.5142, 0.5567], ["O", 0.0948, 0.6411, 0.9697], ["O", 0.4429, 0.113, 0.5623], ["O", 0.2556, 0.6187, 0.8974], ["O", 0.2464, 0.5722, 0.5988], ["O", 0.0368, 0.4591, 0.6323], ["O", 0.6454, 0.0519, 0.5089], ["O", 0.7662, 0.7472, 0.6264], ["O", 0.2881, 0.732, 0.8115], ["O", 0.4639, 0.3388, 0.9705], ["O", 0.1107, 0.9447, 0.7243], ["Tm", 0.2837, 0.1843, 0.5883], ["Tm", 0.6946, 0.7534, 0.8065], ["Tm", 0.457, 0.3279, 0.8098], ["O", 0.408, 0.4293, 0.4995], ["Hf", 0.7417, 0.7102, 0.6935], ["O", 0.6181, 0.1873, 0.9744], ["Hf", 0.0457, 0.2121, 0.5309], ["O", 0.0415, 0.7365, 0.761], ["O", 0.657, 0.6226, 0.7439], ["O", 0.7615, 0.1589, 0.7814], ["O", 0.7812, 0.482, 0.5971], ["O", 0.9144, 0.6566, 0.678], ["Hf", 0.6243, 0.3381, 0.9361], ["Hf", 0.8219, 0.0443, 0.654], ["O", 0.9643, 0.3089, 0.5781], ["Tm", 0.9369, 0.7319, 0.9048], ["Tm", 0.9901, 0.5872, 0.7997], ["Hf", 0.6824, 0.4719, 0.5414], ["O", 0.4007, 0.5883, 0.6581], ["O", 0.7013, 0.7686, 0.5421], ["O", 0.7488, 0.0728, 0.5967], ["O", 0.1337, 0.4592, 0.8081], ["Hf", 0.7489, 0.4164, 0.6564], ["O", 0.6611, 0.5604, 0.6674], ["O", 0.738, 0.383, 0.887], ["Hf", 0.3749, 0.9064, 0.8161], ["Tm", 0.5941, 0.1743, 0.5905], ["O", 0.1028, 0.8607, 0.9069]]}, "definitions": "The barrier for holes is the channel's valence edge less the insulator's, and that for electrons is the insulator's conduction edge less the channel's. By our own rule, the glass's valence edge passes over one filled level for every 20 anions, which in oxides usually puts it 0.2 to 0.7 eV under the highest, and with nitrogen can put it further. Its conduction edge passes over up to as many empty levels that are spread over fewer than ten atoms.", "run_times": ["r²SCAN and HSE06 on the channel's crystal in our DFT code (8 atoms): 279 s on 16 vCPUs (AMD EPYC).", "melt, quench and vibrations of the glass with PET-MAD, 6 runs (97 atoms): 1,733 to 1,949 s each on 4 vCPUs (AMD EPYC).", "r²SCAN relaxation of the glass in our DFT code, 6 runs (97 atoms): 218 to 363 s each on 16 vCPUs (Intel Xeon).", "levels of the glass in our DFT code, once with HSE06 and twice with dielectric-dependent PBE0, 6 runs (97 atoms): 447 to 944 s each on 16 vCPUs (AMD EPYC, Intel Xeon).", "melt and quench of the insulator on the channel with PET-MAD, 10 runs (234 atoms): 416 to 1,401 s each on 16 vCPUs (AMD EPYC, Intel Xeon).", "r²SCAN relaxation of the stack in our DFT code, 10 runs (234 atoms): 412 to 1,398 s each on 16 vCPUs (Intel Xeon)."]}